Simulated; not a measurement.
{"formula": "TlPtH2Cl8", "space_group": "C2/m", "property": "electric field gradients and quadrupole couplings", "method": {"name": "r²SCAN+rVV10", "program": "dft", "known_error": "In our tests on 74 crystals, none a known magnet or with a U, 83 quadrupole couplings lay typically 10% from the measured ones, but small ones can be far off, and in four salts with nearly degenerate d orbitals Fe's Mössbauer splittings were mostly 1.6 to 3 times too large."}, "notes": ["The gradients are for atoms at rest. Vzz is the tensor's principal value of largest size. A coupling is the size of eQVzz/h, for the isotope's tabulated quadrupole moment Q (Stone, IAEA, INDC(NDS)-0833, 2021). A site's number counts its element's sites in the structure's order.", "Spin–orbit coupling is left out, which can move the gradients at and beside Tl and Pt. In our tests it moved some heavy elements' by next to nothing, and Bi's in Bi₂Se₃ by over half.", "We haven't compared a gradient at Tl with measurement, so the known error doesn't cover it.", "The gradients are those of the magnetic state, whose order, uneven filling of the orbitals or slight distortion can give a site a gradient or an asymmetry that the structure's symmetry forbids. Where it makes a site's atoms differ, the largest is given. An NQR line leaves out the hyperfine field of that order, which would split it.", "Our tests had no ²H.", "The remaining notes are on the crystal's structure and ground state.", "r²SCAN+rVV10 can choose the wrong magnetic order, or give one to a crystal that really has none."], "caution": "The crystal's structure or ground state is in some doubt; see the notes after the results.", "structure": {"cell": {"a": 10.024, "b": 7.208, "c": 7.703, "beta": 95.47}, "sites": [["Tl", "2a", 0, 0, 0], ["Pt", "2c", 0, 0, 0.5], ["H", "4i", 0.2731, 0, 0.7846], ["Cl", "4i", 0.2336, 0, 0.5242], ["Cl", "4i", 0.2993, 0, 0.9592], ["Cl", "8j", 0.0039, 0.2334, 0.7085]], "relaxed_in": "r²SCAN+rVV10", "starting_structure": "a calculated one from the Alexandria database"}, "values": {"sites": {"Tl": {"Vzz_1e21_V_per_m2": -18.3, "asymmetry": 0.62}, "Pt": {"Vzz_1e21_V_per_m2": null}, "H": {"Vzz_1e21_V_per_m2": 1.53, "asymmetry": 0.07, "isotope": "2H", "quadrupole_coupling_size_MHz": 0.106, "highest_NQR_line_MHz": 0.081}, "Cl1": {"Vzz_1e21_V_per_m2": 28.3, "asymmetry": 0.39, "Vzz_axis": "at 77° to the line to its nearest atom, an H", "isotope": "35Cl", "quadrupole_coupling_size_MHz": 55.9, "highest_NQR_line_MHz": 28.6}, "Cl2": {"Vzz_1e21_V_per_m2": 23.4, "asymmetry": 0.36, "Vzz_axis": "towards a neighbouring H", "isotope": "35Cl", "quadrupole_coupling_size_MHz": 46.2, "highest_NQR_line_MHz": 23.6}, "Cl3": {"Vzz_1e21_V_per_m2": 24.1, "asymmetry": 0.71, "Vzz_axis": "towards a neighbouring Pt", "isotope": "35Cl", "quadrupole_coupling_size_MHz": 47.5, "highest_NQR_line_MHz": 25.7}}}, "ground_state": {"method": "r²SCAN+rVV10", "program": "dft", "energy_above_hull_meV_per_atom": 51, "magnetic_order": "antiferromagnetic"}, "notes_on_the_results": {"notes": ["In 10²¹ V/m², Vzz comes out as −14.8 (asymmetry 0.01) at Pt. That isn't given as a value, since it's what is left of large parts that cancel, on which our codes have disagreed.", "By Löwdin's projections, Cl1's p orbital along the axis of Vzz holds 1.49 electrons, and the two across it 1.93 each on average; Cl2's p orbital along the axis of Vzz holds 1.46 electrons, and the two across it 1.92 each on average; Cl3's p orbital along the axis of Vzz holds 1.52 electrons, and the two across it 1.88 each on average. These counts move charge from anions to cations, so they compare only between sites with like neighbours, and to about 0.03 electron. In our tests such counts followed large changes of a gradient, but not always those of about 10%.", "The remaining notes are on the crystal's structure and ground state.", "The crystal's relaxation began in space group P-1 with 12 atoms in the primitive cell, and ended within 0.03 Å of the higher symmetry of space group C2/m.", "In r²SCAN+rVV10, a gap as narrow as this crystal's is often half the real one, or less."]}, "run_times": {"this_property": ["r²SCAN+rVV10 single point with electric field gradients (24 atoms, 72 k-points, spin-polarised): 63 s on 16 vCPUs (Intel Xeon).", "r²SCAN+rVV10 single point (24 atoms, 72 k-points, spin-polarised): 57 s on 16 vCPUs (Intel Xeon).", "Together these used 32 vCPU-minutes."]}}